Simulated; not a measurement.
{"formula": "Ca3Bi2O7", "space_group": "Cmc2_1", "property": "plasma frequency and Fermi velocity", "method": {"name": "r²SCAN", "program": "The DFT code and BoltzTraP2 26.3.1", "known_error": "In our tests on 28 metals, its plasma frequencies missed the measured ones by 13% in the median and were mostly too high, most of all in the magnets Fe and FeSn, at 1.7 and 2.6 times the measured."}, "notes": ["BoltzTraP2 interpolated the bands from 5136 irreducible k-points. The sums over the Fermi surface are at 300 K, without spin–orbit coupling. The plasma frequency is Drude's, unscreened. All electrons are taken to have one mean free path λ, which isn't calculated. Correlations that make electrons heavier are left out."], "caution": "Some of these results are doubtful; see the notes after them.", "values": {"plasma_frequency_eV": 2.1, "rms_fermi_velocity_1e5_m_per_s": 3.37, "resistivity_times_mean_free_path_1e-16_ohm_m2": 41.2, "lowest_plasma_frequency_eV": 0.11, "highest_plasma_frequency_eV": 2.94, "resistivity_times_mean_free_path_along_best_axis_1e-16_ohm_m2": 20.8, "resistivity_times_mean_free_path_along_worst_axis_1e-16_ohm_m2": null}, "structure": {"cell": {"a": 20.144, "b": 5.811, "c": 6.051}, "sites": [["Ca", "4a", 0, 0.2299, 0], ["Ca", "8b", 0.1958, 0.2394, 0.1231], ["Bi", "8b", 0.1039, 0.2548, 0.5566], ["O", "4a", 0, 0.3892, 0.6286], ["O", "8b", 0.0772, 0.0591, 0.2464], ["O", "8b", 0.135, 0.444, 0.8538], ["O", "8b", 0.2047, 0.1306, 0.4993]], "relaxed_in": "r²SCAN", "starting_structure": "a calculated one from the Materials Project"}, "ground_state": {"method": "r²SCAN", "program": "dft", "energy_above_hull_meV_per_atom": 64, "magnetic_order": "none"}, "notes_on_the_results": {"notes": ["The plasma frequency is 2.94 eV along c, 2.14 along b and 0.11 along a, with a root mean square of 2.10.", "The resistivity times λ is 20.8 × 10⁻¹⁶ Ω m² along c, 40.6 along b and 10000 along a, with a harmonic mean of 41.2. A product of over 999 isn't given as a value, since it is only rough, and the k-mesh's noise can make it far too low.", "A plasma frequency under 0.2 eV may be mostly the k-mesh's noise.", "The remaining notes are on the crystal's structure and ground state.", "By the formula's charges, its Bi has a partly filled s shell, so in the real crystal those ions may split into two valences and open a gap. In our tests BaBiO₃, SrBiO₃ and BiO₂ were metals with one Bi site, but had gaps in lower forms with two."]}, "run_times": {"this_property": ["r²SCAN single point with band energies, 16 runs (24 atoms, 189 k-points): from 33 s (bands at 50 k-points) to 3.1 min (bands at 1,027 k-points) on 16 vCPUs (AMD EPYC), summing to 28 min.", "BoltzTraP2, band interpolation and Boltzmann transport, 5 runs (24 atoms, 4 bands): from 2 s (50 irreducible k-points) to 18 s (1,840 irreducible k-points) on 4 vCPUs (AMD EPYC), summing to 29 s.", "BoltzTraP2, band interpolation and Boltzmann transport (24 atoms, 4 bands, 5,136 irreducible k-points): 76 s on 32 vCPUs (AMD EPYC).", "Together these used 8.2 vCPU-hours."]}}